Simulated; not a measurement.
{"formula": "CaMg30CrO32", "space_group": "P4/mmm", "property": "Bader charges", "method": {"name": "r²SCAN+U (U = 1 eV on Cr), with Bader's analysis of the density", "program": "our DFT code", "known_error": "In our tests on over 100 crystals, our DFT code's and VASP's mean charges of an element differed by 0.01 e in the median, and by about 0.3 e at most, in perchlorates, where our DFT code's match a calculation with all the electrons."}, "notes": ["Sites are numbered by element in the order of the structure's list, and are given only where an element's atoms differ by 0.05 e or more.", "A Bader charge is not an oxidation state: in a salt it's usually smaller, and in an alloy it also counts how the atoms share the space.", "Our own script averages the atoms' charges, and gives any maximum of the density on a bond between two like atoms of a non-metal or metalloid to those atoms.", "The remaining notes are on the crystal's structure and ground state.", "In our tests on oxides, the gap in r²SCAN with a U missed measured ones by 0.5 eV on average, and was about as often too wide as too narrow.", "r²SCAN+U can choose the wrong magnetic order, or give one to a crystal that really has none."], "caution": "The crystal's structure or ground state is in some doubt; see the notes after the results.", "values": {"mean_charges_e": {"Ca": 1.47, "Mg": 1.74, "Cr": 1.41, "O": -1.72}, "charges_of_unlike_sites_e": {"O1": -1.7, "O2": -1.71, "O3": -1.74, "O4": -1.7, "O5": -1.74, "O6": -1.68, "O7": -1.74, "O8": -1.74}, "mean_basin_volumes_Å3": {"Ca": 9.8, "Mg": 4.5, "Cr": 9.3, "O": 14.2}}, "structure": {"cell": {"a": 8.445, "c": 8.523}, "sites": [["Ca", "1a", 0, 0, 0], ["Mg", "1b", 0, 0, 0.5], ["Mg", "1d", 0.5, 0.5, 0.5], ["Mg", "2e", 0, 0.5, 0.5], ["Mg", "2f", 0, 0.5, 0], ["Mg", "4j", 0.2525, 0.2525, 0], ["Mg", "4k", 0.2502, 0.2502, 0.5], ["Mg", "8s", 0.2532, 0, 0.2533], ["Mg", "8t", 0.2512, 0.5, 0.2526], ["Cr", "1c", 0.5, 0.5, 0], ["O", "2g", 0, 0, 0.2622], ["O", "2h", 0.5, 0.5, 0.2661], ["O", "4i", 0, 0.5, 0.2515], ["O", "4l", 0.2628, 0, 0], ["O", "4m", 0.2516, 0, 0.5], ["O", "4n", 0.2521, 0.5, 0], ["O", "4o", 0.2476, 0.5, 0.5], ["O", "8r", 0.25, 0.25, 0.2495]], "relaxed_in": "r²SCAN+U (U = 1 eV on Cr)", "starting_structure": "a calculated one from the Materials Project"}, "ground_state": {"method": "r²SCAN+U", "program": "our DFT code", "energy_above_hull_meV_per_atom": 35, "magnetic_order": "ferromagnetic", "kind_of_order_is_decided_in_this_method": false}, "notes_on_the_results": {"notes": ["The remaining notes are on the crystal's structure and ground state.", "The lowest calculated mixture of competing phases rests on the fitted energy of Cr, with which that metal's compounds are usually off by 0.1 eV for each of its atoms, and seldom by over 0.3. Alloys and other metal-rich compounds of Cr are left out in r²SCAN+U, and one of them might lower the mixture.", "The magnetic order is undecided, since the lowest states are too close to rank with confidence. The spins lie 8.4 Å or more apart and hardly couple, so they would be paramagnetic at all but the lowest temperatures."]}, "run_times": {"this_property": ["Our DFT code, r²SCAN+U single point with Bader charges (64 atoms, 128 k-points, spin-polarised): 2.4 min on 16 vCPUs (Intel Xeon)."]}}